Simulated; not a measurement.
{"material": "amorphous SiO₂/largely crystalline HfO₂ with an oxide layer of 75% Gd and 25% Ba", "family": "dipole layers between amorphous silica and largely crystalline hafnia", "design": {"dopant": "Ba", "codopant": "Gd", "share": 75}, "added_cations_1e14_per_cm2": {"Ba": 1.81, "Gd": 5.44}, "method": "Learned potentials made this structure. NEP89 quenched the two films, and PET-MAD relaxed them, and then, with every mass set to 25 u, melted the middle of the stack at 5000 K, held it at 3200 K for 4.5 ps, cooled it to 1400 K in 9 ps and then to 100 K, and relaxed it. r²SCAN in VASP at 420 eV (PAW, Γ point, dipole correction) then relaxed it for up to 12 steps, towards 0.12 eV/Å. Atoms tagged 0 stayed where the potentials put them, and those tagged 2 moved as one body. A threshold shift is the vacuum step of a blank, which is the same stack with a layer of HfO₂, less this stack's. The learned potential is poor for open 4f shells, so it melted Y in place of Gd, and only the DFT relaxation tells the two apart. There Gd is trivalent, with its 4f electrons held in the core, so their levels are left out of the gap. Our DFT code has no PAW file of Eu, Gd or Yb with 4f in the core, so VASP calculated these cells. The undoped ones are our DFT code's.", "check_against_measurements": "This method missed its check: for six elements, differences between mean shifts were 0.32 V off, where 0.25 was allowed and predicting no change gives 0.44. That supports a large change's direction, and not its size. The other quantities are unchecked. No measured shift was compared for Ba. Measured with Gd alone, in other stacks: about −0.35 V from a cap of unknown dose, though +0.11 V without the gate's silicon overlayer (Caraveo-Frescas et al., Applied Physics Letters, 2012).", "limits": "There is no silicon channel, gate metal or fixed charge, and the layer was put at the interface by hand. The potentials have no explicit long-range electrostatics. PET-MAD's energies favour large dipoles more than r²SCAN's do, so it probably exaggerates differences between layers. The slab's free faces can set its gap. The melt's height is fixed by an assumed volume for each oxide, which the added thickness mostly repeats.", "note": "This is one small glass. Its step scatters from glass to glass by 0.6 to 1.2 V, depending on the layer, so only the mean of many is a prediction. A state's shares are of its weight inside VASP's PAW spheres, and another division would give other shares.", "zero_of_the_shifts": "The blank only adds HfO₂ to HfO₂, which should shift nothing, yet its vacuum step lies 0.26 ± 0.05 V from that of the stack with no layer, for an unknown cause. So the zero of these shifts is unsure by about that much, and those from the blank were mostly more negative than the measured ones.", "threshold_shift_of_all_cells_V": {"mean": -0.857, "standard_error": 0.074, "cells": 128, "mean_from_the_stack_with_no_layer": -0.592}, "r2SCAN": {"vacuum_step_hafnia_less_silica_eV": -0.491, "slab_gap_eV": 4.508, "highest_filled_state_shares": {"O": 0.95, "Si": 0.0, "Hf": 0.05, "Gd": 0.0, "Ba": 0.0}, "lowest_empty_state_shares": {"O": 0.28, "Si": 0.06, "Hf": 0.41, "Gd": 0.22, "Ba": 0.02}, "threshold_shift_V": -1.01, "largest_force_left_eV_per_angstrom": 0.137, "dopants": {"Ba": {"effective_coordination_number": 5.1, "oxygen_bond_angstrom": 2.755, "share_of_its_oxygens_on_Si": 0.5, "share_of_its_oxygens_on_Hf": 0.6}, "Gd": {"effective_coordination_number": 5.18, "oxygen_bond_angstrom": 2.289, "share_of_its_oxygens_on_Si": 0.42, "share_of_its_oxygens_on_Hf": 0.62}}, "Si_O_Si_bridges": 42, "oxygens_on_one_Si": 12, "O_O_bonds": 0}, "structure_from_the_learned_potentials": {"cell_angstrom": [10.5, 10.5, 29.0], "elements": "O Si O O O O Si O O O Si O O O Si O O Si O Si O Si O O O Si O Si Si O Si Si O O O O Si O O O O O Si O O O O O Si Si Si Si O O O O O O O O Si O O Si Si Si O O Si O Si O O Hf O Hf Hf Hf Hf O Hf O Hf Hf O O Hf O Hf O Hf O Hf O O Hf O O O Hf O Hf O O O O O O O O O O Hf O O O O O O O O O O O Hf Hf Hf O Hf O O Hf O O O O Hf O Hf O Hf O O O Gd O Gd Ba O Gd O O Gd Gd O O O O Ba Gd O O O", "tags": "0101000010011010010001010111010000100011110111101101010110111110100100111122112212211212121122221111122122211221212221111222122111121211122221211111111111111111111", "positions_angstrom": [[2.121, 7.28, 5.071], [7.082, 9.525, 9.389], [10.264, 1.556, 7.806], [2.11, 3.941, 12.171], [2.691, 8.242, 7.56], [8.355, 8.876, 6.626], [4.831, 10.38, 5.955], [0.05, 10.174, 5.845], [6.895, 3.561, 12.466], [6.27, 8.581, 8.194], [0.687, 0.964, 6.582], [2.069, 6.897, 12.192], [1.37, 2.892, 9.831], [10.127, 7.461, 5.442], [9.956, 4.504, 15.571], [0.096, 8.623, 7.858], [5.405, 4.219, 6.221], [5.305, 5.743, 10.033], [1.073, 3.748, 7.411], [0.381, 2.865, 8.565], [3.674, 9.359, 5.376], [8.274, 1.799, 9.828], [3.021, 3.514, 5.548], [6.33, 8.102, 12.266], [0.8, 4.905, 5.087], [5.948, 3.102, 11.238], [5.0, 4.319, 10.73], [1.77, 2.563, 12.979], [0.868, 6.426, 5.655], [4.899, 1.928, 11.723], [1.425, 3.586, 5.836], [3.498, 0.993, 8.177], [4.831, 1.484, 5.481], [4.603, 10.494, 7.547], [7.942, 0.384, 8.991], [6.742, 6.724, 6.464], [9.913, 8.779, 6.396], [4.023, 2.496, 7.78], [3.373, 0.818, 9.771], [2.377, 5.271, 9.995], [6.168, 10.347, 13.466], [9.322, 2.972, 9.306], [6.857, 8.356, 6.708], [4.224, 6.898, 10.474], [8.444, 4.982, 15.858], [8.751, 1.401, 11.338], [6.801, 6.144, 10.587], [1.055, 6.288, 7.274], [2.606, 6.732, 10.678], [7.494, 7.416, 11.336], [1.317, 7.613, 8.164], [5.706, 9.627, 12.122], [0.813, 2.128, 5.433], [8.038, 8.444, 10.188], [2.126, 0.716, 7.325], [2.446, 1.291, 12.256], [10.299, 2.914, 15.827], [6.137, 9.443, 5.712], [6.847, 2.572, 9.988], [1.572, 7.642, 9.769], [3.708, 0.85, 11.361], [10.435, 4.865, 10.966], [5.933, 6.984, 17.201], [5.452, 5.758, 6.834], [9.588, 1.059, 12.701], [3.242, 7.932, 6.043], [4.287, 6.706, 6.228], [4.086, 9.874, 11.94], [4.372, 2.923, 6.236], [5.309, 5.519, 8.441], [1.383, 4.257, 10.742], [6.12, 10.064, 10.579], [2.357, 4.166, 18.078], [9.407, 1.007, 15.976], [2.486, 3.305, 21.908], [4.237, 4.719, 22.394], [4.33, 5.896, 17.573], [9.434, 3.157, 19.777], [4.236, 9.966, 22.407], [5.991, 5.831, 22.113], [5.982, 8.337, 19.749], [9.485, 3.301, 21.912], [0.736, 4.716, 22.394], [2.585, 8.182, 19.718], [9.542, 9.704, 18.341], [2.486, 0.579, 22.111], [9.513, 8.247, 19.723], [4.235, 8.592, 23.879], [0.7, 0.498, 18.804], [7.732, 3.344, 23.866], [4.193, 0.291, 18.184], [0.638, 2.017, 20.124], [9.487, 2.05, 23.496], [2.486, 8.553, 21.924], [4.233, 3.347, 23.864], [0.737, 9.965, 22.407], [0.749, 9.67, 20.31], [8.722, 1.34, 14.054], [2.44, 6.894, 17.962], [0.789, 5.682, 18.393], [7.718, 2.06, 20.006], [7.738, 4.717, 22.397], [0.736, 6.151, 23.924], [7.692, 9.739, 20.258], [4.237, 0.908, 23.924], [5.983, 3.307, 21.91], [5.984, 8.554, 21.924], [0.809, 4.534, 20.231], [7.717, 4.534, 20.208], [0.737, 0.907, 23.926], [0.739, 3.345, 23.864], [9.852, 7.144, 17.845], [2.487, 7.298, 23.503], [4.191, 4.096, 20.285], [7.742, 6.151, 23.927], [9.486, 0.574, 22.116], [5.988, 0.579, 22.113], [2.343, 9.52, 18.199], [4.387, 7.108, 19.571], [5.59, 1.598, 18.864], [10.322, 4.898, 13.99], [9.488, 5.829, 22.109], [9.484, 8.55, 21.922], [4.236, 6.152, 23.923], [6.048, 3.37, 19.779], [7.735, 9.964, 22.409], [5.987, 2.055, 23.494], [0.858, 0.582, 16.681], [2.373, 3.221, 19.854], [2.634, 1.566, 18.704], [9.602, 4.468, 18.307], [2.487, 2.055, 23.493], [9.448, 1.654, 18.239], [2.485, 5.831, 22.108], [1.141, 7.666, 14.666], [7.707, 7.273, 19.545], [7.588, 0.575, 18.676], [7.737, 0.906, 23.929], [9.488, 7.297, 23.503], [0.737, 8.592, 23.879], [5.988, 7.3, 23.505], [4.203, 9.668, 20.192], [7.732, 8.591, 23.88], [5.808, 4.486, 18.106], [8.925, 4.586, 12.385], [3.747, 5.477, 15.748], [2.056, 5.648, 14.412], [6.941, 8.811, 15.508], [2.362, 2.956, 14.414], [0.2, 8.074, 12.803], [0.78, 7.159, 19.934], [5.985, 9.616, 18.155], [0.569, 8.613, 16.532], [7.762, 5.702, 17.892], [10.269, 10.119, 12.598], [0.738, 5.288, 16.266], [7.508, 0.844, 16.612], [4.0, 1.114, 16.413], [5.969, 2.086, 14.668], [2.162, 2.448, 16.491], [8.716, 6.9, 12.277], [9.446, 9.523, 15.494], [0.173, 2.321, 12.786]]}, "structure_after_r2SCAN": {"cell_angstrom": [10.5, 10.5, 29.0], "elements": "O Si O O O O Si O O O Si O O O Si O O Si O Si O Si O O O Si O Si Si O Si Si O O O O Si O O O O O Si O O O O O Si Si Si Si O O O O O O O O Si O O Si Si Si O O Si O Si O O Hf O Hf Hf Hf Hf O Hf O Hf Hf O O Hf O Hf O Hf O Hf O O Hf O O O Hf O Hf O O O O O O O O O O Hf O O O O O O O O O O O Hf Hf Hf O Hf O O Hf O O O O Hf O Hf O Hf O O O Gd O Gd Ba O Gd O O Gd Gd O O O O Ba Gd O O O", "tags": "0101000010011010010001010111010000100011110111101101010110111110100100111122112212211212121122221111122122211221212221111222122111121211122221211111111111111111111", "positions_angstrom": [[2.121, 7.28, 5.071], [7.115, 9.492, 9.35], [10.264, 1.556, 7.806], [2.126, 3.828, 12.07], [2.691, 8.242, 7.56], [8.355, 8.876, 6.626], [4.831, 10.38, 5.955], [0.05, 10.174, 5.845], [6.917, 3.39, 12.379], [6.27, 8.581, 8.194], [0.687, 0.964, 6.582], [2.147, 6.729, 12.134], [1.438, 2.836, 9.764], [10.127, 7.461, 5.442], [9.846, 4.012, 15.321], [0.096, 8.623, 7.858], [5.405, 4.219, 6.221], [5.331, 5.682, 10.029], [1.073, 3.748, 7.411], [0.381, 2.865, 8.565], [3.674, 9.359, 5.376], [8.242, 1.733, 9.714], [3.021, 3.514, 5.548], [6.382, 8.008, 12.173], [0.8, 4.905, 5.087], [5.938, 2.991, 11.168], [5.019, 4.26, 10.726], [1.71, 2.416, 12.802], [0.868, 6.426, 5.655], [4.892, 1.822, 11.648], [1.425, 3.586, 5.836], [3.498, 0.993, 8.177], [4.831, 1.484, 5.481], [4.603, 10.494, 7.547], [7.925, 0.34, 8.846], [6.742, 6.724, 6.464], [9.913, 8.779, 6.396], [4.023, 2.496, 7.78], [3.361, 0.749, 9.74], [2.547, 5.218, 9.899], [6.121, 10.201, 13.44], [9.324, 2.958, 9.334], [6.857, 8.356, 6.708], [4.306, 6.884, 10.472], [8.297, 4.386, 15.599], [8.679, 1.224, 11.187], [6.86, 6.04, 10.517], [1.055, 6.288, 7.274], [2.687, 6.678, 10.628], [7.547, 7.328, 11.241], [1.317, 7.613, 8.164], [5.73, 9.527, 12.061], [0.813, 2.128, 5.433], [8.074, 8.38, 10.107], [2.126, 0.716, 7.325], [2.441, 1.135, 12.178], [10.226, 2.425, 15.576], [6.137, 9.443, 5.712], [6.816, 2.511, 9.873], [1.61, 7.581, 9.758], [3.721, 0.726, 11.312], [10.573, 4.912, 10.747], [5.731, 6.504, 17.437], [5.452, 5.758, 6.834], [9.597, 0.864, 12.481], [3.242, 7.932, 6.043], [4.287, 6.706, 6.228], [4.113, 9.73, 11.82], [4.372, 2.923, 6.236], [5.309, 5.519, 8.441], [1.501, 4.238, 10.618], [6.203, 10.042, 10.566], [2.267, 3.655, 17.802], [9.331, 0.502, 15.716], [2.317, 2.66, 21.568], [4.068, 4.074, 22.054], [4.118, 5.289, 17.527], [9.284, 2.541, 19.459], [4.067, 9.321, 22.068], [5.822, 5.186, 21.774], [5.796, 7.661, 19.314], [9.316, 2.656, 21.572], [0.567, 4.071, 22.054], [2.384, 7.615, 19.448], [9.37, 9.142, 18.04], [2.317, -0.066, 21.772], [9.31, 7.673, 19.44], [4.066, 7.947, 23.54], [0.562, -0.073, 18.52], [7.563, 2.698, 23.527], [4.044, -0.297, 17.899], [0.494, 1.439, 19.806], [9.318, 1.405, 23.156], [2.316, 7.908, 21.584], [4.064, 2.702, 23.525], [0.568, 9.32, 22.068], [0.588, 9.078, 19.991], [8.73, 1.015, 13.837], [2.245, 6.346, 17.742], [0.611, 5.13, 18.152], [7.573, 1.454, 19.686], [7.569, 4.072, 22.058], [0.567, 5.506, 23.585], [7.512, 9.123, 19.914], [4.068, 0.263, 23.584], [5.814, 2.662, 21.57], [5.815, 7.909, 21.584], [0.659, 3.933, 19.926], [7.551, 3.906, 19.852], [0.568, 0.262, 23.586], [0.57, 2.7, 23.525], [9.627, 6.561, 17.618], [2.318, 6.653, 23.164], [4.038, 3.521, 19.944], [7.573, 5.506, 23.588], [9.317, -0.071, 21.777], [5.819, -0.066, 21.774], [2.171, 8.967, 17.905], [4.12, 6.486, 19.44], [5.438, 0.994, 18.582], [10.221, 4.511, 13.774], [9.319, 5.184, 21.77], [9.316, 7.905, 21.583], [4.067, 5.507, 23.584], [5.886, 2.738, 19.465], [7.566, 9.319, 22.07], [5.818, 1.41, 23.155], [0.732, 0.046, 16.413], [2.22, 2.648, 19.548], [2.51, 0.989, 18.449], [9.492, 3.862, 18.017], [2.318, 1.41, 23.154], [9.318, 1.076, 17.935], [2.316, 5.186, 21.769], [1.141, 7.29, 14.515], [7.564, 6.661, 19.366], [7.434, -0.026, 18.378], [7.568, 0.26, 23.59], [9.319, 6.652, 23.164], [0.568, 7.947, 23.54], [5.819, 6.655, 23.165], [4.048, 9.056, 19.831], [7.563, 7.946, 23.541], [5.638, 3.831, 17.775], [8.944, 4.396, 12.068], [3.745, 5.165, 15.627], [2.054, 5.293, 14.254], [6.787, 8.436, 15.27], [2.246, 2.768, 14.265], [0.21, 7.911, 12.705], [0.576, 6.583, 19.666], [5.847, 9.084, 17.799], [0.422, 8.062, 16.362], [7.619, 5.095, 17.694], [10.366, 9.979, 12.328], [0.576, 4.86, 16.047], [7.42, 0.315, 16.317], [3.894, 0.604, 16.165], [6.062, 1.956, 14.65], [2.057, 1.908, 16.24], [8.754, 6.762, 12.156], [9.359, 9.031, 15.108], [0.13, 2.172, 12.492]]}, "run_times": ["melt and quench of 2 cells with the learned potential PET-MAD, 64 runs (163 atoms): 2,073 to 5,103 s each on 4 vCPUs (AMD EPYC, Intel Xeon).", "r²SCAN relaxation in VASP, 128 runs (163 atoms): 1,079 to 4,768 s each on 16 vCPUs (AMD EPYC, Intel Xeon).", "HSE06 single point in VASP, 4 runs (163 atoms): 1,829 to 2,457 s each on 16 vCPUs (AMD EPYC, Intel Xeon)."]}